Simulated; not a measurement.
{"formula": "NiP3O9", "space_group": "Pccn", "property": "effective masses", "method": {"name": "r²SCAN+U without spin–orbit coupling or phonons, as the bare bands' conductivity masses, averaged over each edge's carriers at 300 K", "program": "The DFT code and BoltzTraP2 26.3.1"}, "notes": ["A carrier's mass is the harmonic mean over directions.", "The distance to the next band is the least at one k-point, among the states within 0.1 eV of the edge.", "The moments are held in their order, which a real crystal may have lost at 300 K. Another order, even of nearly the same energy, can halve or double a heavy mass.", "Values are capped at 50 mₑ. A heavier mass is only rough, and the interpolation's noise can make it far too light.", "These masses can depend strongly on the U, and with the same U two codes differed by a quarter in one of our tests. Real carriers in such a crystal may hop as small polarons, which are left out.", "Coordinates of k are in the reciprocal axes of the conventional cell.", "The remaining notes are on the crystal's structure and ground state.", "In our tests on oxides, the gap in r²SCAN with a U missed measured ones by 0.5 eV on average, and was about as often too wide as too narrow.", "r²SCAN+U can choose the wrong magnetic order, or give one to a crystal that really has none."], "caution": "Some of these results are doubtful; see the notes after them.", "values": {"electron_mass_mₑ": 1.5, "electron_masses_by_direction_mₑ": {"along b": 0.67, "along a": 1.9, "along c": "over 50"}, "electron_density_of_states_mass_mₑ": 4.8, "effective_density_of_conduction_states_at_300_K_per_cm3": 2.6e+20, "conduction_bottom_at": "zone-boundary point k = (0, 0, 0.5)", "distance_to_the_next_conduction_band_of_its_spin_eV": 0.6, "hole_mass_mₑ": 3.2, "hole_masses_by_direction_mₑ": {"along a": 1.8, "along b": 2.5, "along c": "over 50"}, "hole_density_of_states_mass_mₑ": 4.1, "effective_density_of_valence_states_at_300_K_per_cm3": 2.1e+20, "valence_top_at": "Γ", "distance_to_the_next_valence_band_of_its_spin_eV": 0.09}, "structure": {"cell": {"a": 6.326, "b": 10.496, "c": 9.435}, "sites": [["Ni", "4a", 0, 0, 0], ["P", "4c", 0.25, 0.25, 0.075], ["P", "8e", 0.1362, 0.6329, 0.7872], ["O", "4d", 0.25, 0.75, 0.2092], ["O", "8e", 0.0916, 0.1908, 0.6846], ["O", "8e", 0.1135, 0.5243, 0.6844], ["O", "8e", 0.1507, 0.1523, 0.9809], ["O", "8e", 0.2425, 0.6004, 0.9221]], "relaxed_in": "r²SCAN+U (U = 2.4 eV on Ni)", "starting_structure": "a calculated one from the Alexandria database"}, "ground_state": {"method": "r²SCAN+U", "program": "dft", "energy_above_hull_meV_per_atom": 48, "magnetic_order": "antiferromagnetic"}, "notes_on_the_results": {"notes": ["Electrons, whose edge lies at the zone-boundary point k = (0, 0, 0.5): 0.67 mₑ along b, 1.86 along a and 67 along c, with a harmonic mean of 1.46. Their density-of-states mass, with all bands and valleys, is 4.81 mₑ. At the edge's own wavevector, the next band of its spin lies 0.79 eV higher. Among the states within 0.1 eV of the edge, that vertical distance falls to about 0.60 eV.", "Holes, whose edge lies at Γ: 1.84 mₑ along a, 2.49 along b and 130 along c, with a harmonic mean of 3.15. Their density-of-states mass, with all bands and valleys, is 4.15 mₑ. At the edge's own wavevector, the next band of its spin lies 0.39 eV lower. Among the states within 0.1 eV of the edge, that vertical distance falls to about 0.09 eV.", "HSE06 puts the valence top at zone-boundary point k = (0, 0, 0.5), so the holes' masses may differ from these.", "The gap of these bands, 0.54 eV, is well under HSE06's, 1.96, but HSE06 can overstate the gaps of such compounds, so either may be the nearer.", "The real crystal may be a metal, without these band edges."], "on_the_method": {"known_error": "We have no test on magnets or on bands as narrow as its holes', whose masses depend strongly on the functional and the U, and whose real carriers often hop as small polarons."}}, "run_times": {"this_property": ["r²SCAN+U single point with band energies, 9 runs (52 atoms, 60 k-points, spin-polarised): from 64 s (bands at 32 k-points) to 7.2 min (bands at 160 k-points) on 16 vCPUs, summing to 31 min.", "BoltzTraP2, band interpolation and Boltzmann transport (52 atoms, 14 bands, 513 irreducible k-points): 13 s on 4 vCPUs (Intel Xeon).", "Together these used 8.2 vCPU-hours."]}}